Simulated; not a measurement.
{"series": "the passivants of one O vacancy (at O238, a vacancy of O) in a stack of amorphous HfO₂ on amorphous InGa₃Zn₂O₈, by the passivant", "what_changes": "the passivant", "about": "These values are gathered from the members' own records, and the series may have further members that aren't given here. A pair of members is compared in the methods that have both. The methods disagree on it if two put it in opposite orders, each by more than any stated margin, and it's otherwise too close to tell if one is within that margin. Signs are counted likewise. A percentage is null where the mean size is within the margin. Agreement between methods doesn't show that they're right.", "quantities": [{"quantity": "the binding energy against the free atoms or radicals, in eV, with the Fermi level at mid-gap in amorphous InGa₃Zn₂O₈", "methods_and_checks": ["Plane-wave PAW DFT, with waves that fade out about a cutoff of 510 eV and end at 561, the one k-point (¼, ¼, ¼) and 0.01 eV of Gaussian smearing. The meta-GGA r²SCAN and the screened hybrid HSE06 each relaxed all the atoms, at a fixed lattice. The learned potential PET-MAD proposed the forms. Each defect is in its lowest held charge, and a group such as OH is whole unless a note says otherwise. A layer's band edges are calculated apart, in the same functional on a k-mesh, and lined up by the potential at its inner atoms. They are the bulk material's, and lack a thin layer's confinement, though a monolayer's are those of the lone sheet. A crystal's have r²SCAN's shift from spin–orbit coupling, which nothing else has, and a glass's lie in the tails of its bands. Against 10 measured activation energies of H₂'s reaction with dangling bonds and of the H's loss, with zero-point terms, HSE06 was 0.35 eV off on average (16% of their size). That missed our marks, but beat predicting no change between like cases. The others' mean misses were: HISS 0.36 eV (17%), r²SCAN 0.39 eV (18%). At the Si and Ge of a channel, its barriers counted from H₂ in the gas were on average 0.33 eV too low (21%), and its energies to free an H atom 0.48 eV too high (18%). Some of the measured barriers count from H₂ dissolved in the oxide, which could move that first error by 0.1 eV (6%) either way. Those are all in Si, SiGe, SiC or SiO₂, and no other material's, passivant's or step's energy was checked. r²SCAN's anharmonic X–H stretches were on average 2.6% from 12 measured ones, some of them on free surfaces. That failed our check, as it did no better between like cases than predicting no change. Against 10 measured levels of dangling bonds at Si and SiC under SiO₂, HSE06 was 0.58 eV off on average (28% of the gap). That failed our check, as it did no better between like cases than predicting no change. On Si its +1/0 levels were on average 0.31 eV too low (28%), and its 0/−1 levels 0.13 eV too high (12%). On SiC those of a C adatom over a second-layer C, which may not be the measured centre, were 2.01 eV too high (62%). Against 46 measured levels of main-group defects in bulk crystals, placed in the middle of such stacks' channels, HSE06 gave a value for 43, and was 0.13 eV off on average (7% of the gap). That missed our marks, but beat predicting no change between like cases. Against 24 measured levels of transition metals placed likewise, HSE06 was 0.18 eV off on average (13% of the gap). That passed our check. Against 9 measured levels in insulators, which are less surely assigned, HSE06 gave a value for 7, and was 0.54 eV off on average (8% of the insulator's calculated gap), mostly too low. That missed our marks, but beat predicting no change between like cases. Against 36 measured valence offsets at insulators, HSE06 was 0.73 eV off on average (36% of their size), mostly too low. That missed our marks, but beat predicting no change between like cases. HSE06's isotropic hyperfine couplings were a median of 22% from 9 measured ones. That missed our marks, but beat predicting no change between like cases."], "members": [{"member": "F", "note": "At mid-gap HSE06 has the charge +2 when bare, and +1 with the passivant. Bare: In HSE06's charge +2 the atoms that have moved or rebonded reach nearly or right across the cell, so that form may need its own periodic images. "}, {"member": "H", "note": "At mid-gap HSE06 has the charge +2 when bare, and +3 with the passivant. Bare: In HSE06's charge +2 the atoms that have moved or rebonded reach nearly or right across the cell, so that form may need its own periodic images. In HSE06's charge +3 the passivant has left the vacancy's neighbours, and bonds only to O234. That charge's energies and levels are those of the open vacancy with the passivant beside it. With the passivant: In r²SCAN charge +3 lies 0.70 eV lower, by its relaxation alone, once the defect has moved to a site nearby, which isn't counted here. With the passivant: In HSE06 these atoms have left their sites in the clean stack, by up to 1.6 Å: in charge +3, O216. The energies and levels of such a charge include that rearrangement. With the passivant: In HSE06's charge +3 the stack has rebonded well beyond the defect, and an atom over 5 Å away has moved by over 1 Å. Its energy and levels include that rearrangement.", "HSE06": 3.74, "HISS": 3.93, "r²SCAN": 3.45}]}, {"quantity": "the energy that passivation takes up, in eV, with atoms exchanged with their elements and the Fermi level at mid-gap in amorphous InGa₃Zn₂O₈", "methods_and_checks": ["Plane-wave PAW DFT, with waves that fade out about a cutoff of 510 eV and end at 561, the one k-point (¼, ¼, ¼) and 0.01 eV of Gaussian smearing. The meta-GGA r²SCAN and the screened hybrid HSE06 each relaxed all the atoms, at a fixed lattice. The learned potential PET-MAD proposed the forms. Each defect is in its lowest held charge, and a group such as OH is whole unless a note says otherwise. A layer's band edges are calculated apart, in the same functional on a k-mesh, and lined up by the potential at its inner atoms. They are the bulk material's, and lack a thin layer's confinement, though a monolayer's are those of the lone sheet. A crystal's have r²SCAN's shift from spin–orbit coupling, which nothing else has, and a glass's lie in the tails of its bands. Against 10 measured activation energies of H₂'s reaction with dangling bonds and of the H's loss, with zero-point terms, HSE06 was 0.35 eV off on average (16% of their size). That missed our marks, but beat predicting no change between like cases. The others' mean misses were: HISS 0.36 eV (17%), r²SCAN 0.39 eV (18%). At the Si and Ge of a channel, its barriers counted from H₂ in the gas were on average 0.33 eV too low (21%), and its energies to free an H atom 0.48 eV too high (18%). Some of the measured barriers count from H₂ dissolved in the oxide, which could move that first error by 0.1 eV (6%) either way. Those are all in Si, SiGe, SiC or SiO₂, and no other material's, passivant's or step's energy was checked. r²SCAN's anharmonic X–H stretches were on average 2.6% from 12 measured ones, some of them on free surfaces. That failed our check, as it did no better between like cases than predicting no change. Against 10 measured levels of dangling bonds at Si and SiC under SiO₂, HSE06 was 0.58 eV off on average (28% of the gap). That failed our check, as it did no better between like cases than predicting no change. On Si its +1/0 levels were on average 0.31 eV too low (28%), and its 0/−1 levels 0.13 eV too high (12%). On SiC those of a C adatom over a second-layer C, which may not be the measured centre, were 2.01 eV too high (62%). Against 46 measured levels of main-group defects in bulk crystals, placed in the middle of such stacks' channels, HSE06 gave a value for 43, and was 0.13 eV off on average (7% of the gap). That missed our marks, but beat predicting no change between like cases. Against 24 measured levels of transition metals placed likewise, HSE06 was 0.18 eV off on average (13% of the gap). That passed our check. Against 9 measured levels in insulators, which are less surely assigned, HSE06 gave a value for 7, and was 0.54 eV off on average (8% of the insulator's calculated gap), mostly too low. That missed our marks, but beat predicting no change between like cases. Against 36 measured valence offsets at insulators, HSE06 was 0.73 eV off on average (36% of their size), mostly too low. That missed our marks, but beat predicting no change between like cases. HSE06's isotropic hyperfine couplings were a median of 22% from 9 measured ones. That missed our marks, but beat predicting no change between like cases."], "members": [{"member": "F", "note": "At mid-gap HSE06 has the charge +2 when bare, and +1 with the passivant. Bare: In HSE06's charge +2 the atoms that have moved or rebonded reach nearly or right across the cell, so that form may need its own periodic images. "}, {"member": "H", "note": "At mid-gap HSE06 has the charge +2 when bare, and +3 with the passivant. Bare: In HSE06's charge +2 the atoms that have moved or rebonded reach nearly or right across the cell, so that form may need its own periodic images. In HSE06's charge +3 the passivant has left the vacancy's neighbours, and bonds only to O234. That charge's energies and levels are those of the open vacancy with the passivant beside it. With the passivant: In r²SCAN charge +3 lies 0.70 eV lower, by its relaxation alone, once the defect has moved to a site nearby, which isn't counted here. With the passivant: In HSE06 these atoms have left their sites in the clean stack, by up to 1.6 Å: in charge +3, O216. The energies and levels of such a charge include that rearrangement. With the passivant: In HSE06's charge +3 the stack has rebonded well beyond the defect, and an atom over 5 Å away has moved by over 1 Å. Its energy and levels include that rearrangement.", "HSE06": -1.48, "HISS": -1.67}]}]}